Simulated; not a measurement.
{"formula": "Lu5Ge3", "space_group": "P6_3/mcm", "property": "relaxed structure and ground state", "method": {"name": "BEEF-vdW", "program": "VASP 6.6.1", "in_general": "The crystal is relaxed with density functional theory in VASP, a plane-wave PAW code, using BEEF-vdW, a nonlocal van der Waals functional that was trained on molecules, solids and surfaces, with spin. DFT starts from a learned potential's guess (PET-MAD or PET-OMat) where that lies near the starting structure, and from the starting structure too where the guess goes far. A few collinear magnetic orders are tried wherever a moment survives, and the relaxation keeps the starting symmetry unless such an order lowers it. All this is at 0 K, for perfectly ordered crystals, without zero-point energy, spin–orbit coupling or a Hubbard U. VASP gives the energies, forces and stresses, and our own optimiser moves the atoms and the cell, with the stress corrected for the finite cutoff."}, "values": {"volume_Å3_per_atom": 23.32, "density_g_per_cm3": 9.73, "formation_energy_eV_per_atom": -0.736, "band_gap_eV": 0.0, "magnetic_order": "none"}, "structure": {"cell": {"a": 8.316, "c": 6.23}, "sites": [["Lu", "4d", "1/3", "2/3", 0], ["Lu", "6g", 0.2402, 0, 0.25], ["Ge", "6g", 0.6056, 0, 0.25]], "relaxed_in": "BEEF-vdW", "starting_structure": "a calculated one from the Materials Project", "before_relaxation": {"space_group": "P6_3/mcm", "cell": {"a": 8.233, "c": 6.204}, "sites": [["Lu", "4d", "1/3", "2/3", 0], ["Lu", "6g", 0.2412, 0, 0.25], ["Ge", "6g", 0.6064, 0, 0.25]]}}, "notes_on_the_results": {"notes": ["Relaxed Lu₅Ge₃: space group P6_3/mcm, 16 atoms in the primitive cell, 23.32 Å³ per atom, 9.73 g/cm³", "Neighbours: Lu1 has 6 Ge at 2.99 Å and 8 Lu (2 at 3.12 and 6 at 3.59 Å). Lu2 has 5 Ge (2 at 2.86, 1 at 3.04 and 2 at 3.37 Å) and 10 Lu (2 at 3.46, 4 at 3.59 and 4 at 3.70 Å). Ge has 9 Lu at 2.86 to 3.37 Å. The shortest Ge–Ge distance is 3.58 Å.", "Formation energy: −0.736 eV per atom, from hcp Lu (space group P6_3/mmc) and Ge (space group Fd-3m).", "Magnetism: no moments. No lower state came from starting with parallel spins.", "Band gap (BEEF-vdW): none, so it is a metal. The density of states at the Fermi level, averaged over about 0.1 eV, is 0.49 per eV per atom."]}, "run_times": {"this_calculation": ["VASP, BEEF-vdW single point, 4 runs (16 atoms): from 97 s (80 k-points, light settings) to 4.5 min (175 k-points) on 32 vCPUs, summing to 11 min.", "The learned potential PET-OMat, finite-difference Hessian to precondition DFT's relaxation (16 atoms): 11 s on 4 vCPUs (AMD EPYC).", "VASP, BEEF-vdW relaxation (16 atoms, 80 k-points, 6 steps): 12 min on 32 vCPUs (AMD EPYC).", "VASP, BEEF-vdW single point with band energies (16 atoms, 175 k-points, bands at 64 k-points): 9.3 min on 32 vCPUs (AMD EPYC).", "Together these used 17 vCPU-hours."]}}